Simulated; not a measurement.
{"formula": "C13H19NO2", "space_group": "Cc", "property": "Bader charges", "method": {"name": "r²SCAN+rVV10, with Bader's analysis of the density", "program": "our DFT code", "known_error": "In our tests on over 100 crystals, our DFT code's and VASP's mean charges of an element differed by 0.01 e in the median, and by about 0.3 e at most, in perchlorates, where our DFT code's match a calculation with all the electrons."}, "notes": ["Sites are numbered by element in the order of the structure's list, and are given only where an element's atoms differ by 0.05 e or more.", "A Bader charge is not an oxidation state: in a salt it's usually smaller, and in an alloy it also counts how the atoms share the space.", "Our own script averages the atoms' charges, and gives any maximum of the density on a bond between two like atoms of a non-metal or metalloid to those atoms.", "The remaining notes are on the crystal's structure and ground state.", "In a crystal of molecules, the gap in r²SCAN+rVV10 was typically 35 to 45% narrower than by G₀W₀ in our tests."], "structure": {"cell": {"a": 5.898, "b": 16.799, "c": 11.359, "beta": 96.52}, "sites": [["C", "4a", 0, 0.0337, 0], ["C", "4a", 0.0189, 0.4059, 0.7916], ["C", "4a", 0.0258, 0.1004, 0.8135], ["C", "4a", 0.015, 0.3421, 0.8865], ["C", "4a", 0.1182, 0.0493, 0.9035], ["C", "4a", 0.1579, 0.4491, 0.6127], ["C", "4a", 0.1962, 0.3815, 0.4185], ["C", "4a", 0.257, 0.3227, 0.9405], ["C", "4a", 0.2653, 0.2596, 0.0366], ["C", "4a", 0.2873, 0.4319, 0.5093], ["C", "4a", 0.312, 0.3653, 0.3217], ["C", "4a", 0.3905, 0.3632, 0.7473], ["C", "4a", 0.3966, 0.2988, 0.8411], ["H", "4a", -0.0204, 0.4627, 0.5823], ["H", "4a", 0.0362, 0.295, 0.632], ["H", "4a", 0.0734, -0.0063, 0.0693], ["H", "4a", 0.0298, 0.3549, 0.4226], ["H", "4a", 0.0731, 0.2125, 0.3769], ["H", "4a", 0.0898, 0.4614, 0.8326], ["H", "4a", 0.0791, 0.1601, 0.6738], ["H", "4a", 0.1356, 0.2729, 0.0963], ["H", "4a", 0.2311, 0.5018, 0.6605], ["H", "4a", 0.224, 0.2007, -0.002], ["H", "4a", 0.2831, 0.0226, 0.8962], ["H", "4a", 0.236, 0.3269, 0.2514], ["H", "4a", 0.332, 0.3772, 0.9824], ["H", "4a", 0.328, 0.2432, 0.8009], ["H", "4a", 0.3465, 0.0808, 0.2502], ["H", "4a", 0.4112, 0.1369, 0.4544], ["H", "4a", 0.4714, 0.4178, 0.7864], ["H", "4a", 0.4341, 0.212, 0.3477], ["H", "4a", 0.4855, 0.3449, 0.6747], ["O", "4a", -0.012, 0.2408, 0.6003], ["O", "4a", 0.1458, 0.114, 0.7211], ["N", "4a", 0.1555, 0.3819, 0.6968]], "relaxed_in": "r²SCAN+rVV10", "starting_structure": "a measured one from the Crystallography Open Database"}, "values": {"mean_charges_e": {"C": 0.14, "H": 0.09, "O": -1.22, "N": -1.06}, "charges_of_unlike_sites_e": {"C1": -0.06, "C2": 0.32, "C3": 0.55, "C4": 0.01, "C5": -0.05, "C6": 0.33, "C7": -0.04, "C8": 0.05, "C9": 0.5, "C10": -0.02, "C11": -0.04, "C12": 0.32, "C13": 0.01, "H1": 0.02, "H2": 0.62, "H3": 0.06, "H4": 0.05, "H5": 0.02, "H6": 0.01, "H7": 0.64, "H8": -0.01, "H9": 0.02, "H10": 0.02, "H11": 0.05, "H12": 0.05, "H13": 0.0, "H14": 0.01, "H15": 0.02, "H16": 0.01, "H17": 0.0, "H18": 0.01, "H19": 0.02}, "mean_basin_volumes_Å3": {"C": 8.8, "H": 6.0, "O": 16.9, "N": 9.8}}, "ground_state": {"method": "r²SCAN+rVV10", "program": "our DFT code", "energy_above_hull_meV_per_atom": 130, "magnetic_order": "none"}, "notes_on_the_results": {"notes": ["The basins leave out 3% of the cell, where the density is under 0.001 electrons per bohr³."]}, "run_times": {"this_property": ["Our DFT code, r²SCAN+rVV10 single point with Bader charges (70 atoms, 81 k-points): 42 s on 16 vCPUs (AMD EPYC)."]}}